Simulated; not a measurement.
{"formula": "Pd4Sb", "space_group": "I4/m", "property": "Bader charges", "method": {"name": "r²SCAN, with Bader's analysis of the density", "program": "our DFT code", "known_error": "In our tests on over 100 crystals, our DFT code's and VASP's mean charges of an element differed by 0.01 e in the median, and by about 0.3 e at most, in perchlorates, where our DFT code's match a calculation with all the electrons."}, "notes": ["A Bader charge is not an oxidation state: in a salt it's usually smaller, and in an alloy it also counts how the atoms share the space.", "Our own script averages the atoms' charges, and gives any maximum of the density on a bond between two like atoms of a non-metal or metalloid to those atoms.", "Electrons between the atoms, as in an electride, count as an atom's unless the density has a maximum there.", "The values leave out spin–orbit coupling."], "structure": {"cell": {"a": 6.165, "c": 4.192}, "sites": [["Pd", "8h", 0.1972, 0.394, 0], ["Sb", "2a", 0, 0, 0]], "relaxed_in": "r²SCAN", "starting_structure": "a calculated one, made by putting other elements into a structure from the Materials Project or the Crystallography Open Database and relaxing it with the learned potential PET-OMat"}, "values": {"mean_charges_e": {"Pd": -0.16, "Sb": 0.64}, "mean_basin_volumes_Å3": {"Pd": 15.7, "Sb": 17.0}}, "ground_state": {"method": "r²SCAN", "program": "our DFT code", "energy_above_hull_meV_per_atom": 15, "magnetic_order": "none"}, "notes_on_the_results": {"notes": ["The remaining notes are on the crystal's structure and ground state.", "Another structure of this formula, one built by analogy with a form of LiPd₃Sb, in space group P-1, lies 8 meV per atom below the crystal."]}, "run_times": {"this_property": ["Our DFT code, r²SCAN single point with Bader charges (5 atoms, 1,215 k-points): 21 s on 4 vCPUs (AMD EPYC)."]}}